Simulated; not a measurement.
{"formula": "Cu3TaS4", "space_group": "P-43m", "property": "large polarons", "method": {"name": "r²SCAN, by Fröhlich's model and Feynman's solution of it, from the band masses, the Born charges and the vibrations at Γ", "program": "dft", "known_error": "In our tests on six simple semiconductors and halides, the electrons' coupling lay within 20% of the value that follows from measurements in five (listed by Devreese, arXiv:cond-mat/0004497) and was half of it in CuCl (whose measured phonon we took from memory), and holes, edges of d or f bands and compounds of Pb, Bi or Po weren't tested."}, "notes": ["Spin–orbit coupling is left out. Where the edge is made of the p, d or f levels of Ta, it can change a mass severalfold, and the other values change with the mass.", "Masses are in electron masses, at the polar phonons' energy from each band edge, and α is the Fröhlich coupling. The model leaves out short-range forces, which can trap a carrier whatever its α.", "The remaining notes are on the crystal's structure and ground state.", "r²SCAN puts Cu's and Ag's filled d levels too high, so such a compound's gap is typically 0.6 to 1.1 eV too narrow, and can close."], "structure": {"cell": {"a": 5.493}, "sites": [["Cu", "3c", 0, 0.5, 0.5], ["Ta", "1b", 0.5, 0.5, 0.5], ["S", "4e", 0.2576, 0.2576, 0.2576]], "relaxed_in": "r²SCAN", "starting_structure": "a calculated one from the Materials Project"}, "values": {"electron_frohlich_coupling": 0.159, "electron_polaron_binding_meV": 7.7, "electron_polaron_mass_m_e": 1.3, "hole_frohlich_coupling": 0.135, "hole_polaron_binding_meV": 6.5, "hole_polaron_mass_m_e": 0.96, "mean_longitudinal_polar_phonon_meV": 48}, "ground_state": {"method": "r²SCAN", "program": "dft", "energy_above_hull_meV_per_atom": 0, "magnetic_order": "none"}, "notes_on_the_results": {"notes": ["ε∞ is 5.82 and ε₀ is 6.11, and 1/ε∞ − 1/ε₀, as a mean over directions, is 0.00820. The longitudinal polar modes that screen most lie between 30 and 52 meV.", "Electrons, at X: the conductivity mass is 1.2, and α uses ⟨√m⟩² = 1.3. Summed over the polar modes, α is 0.16, and with a mean phonon of 48 meV the length √(ħ/2mω) is 7.8 Å. The polaron is bound by 7.7 meV, and its mass is 1.3. By direction and band, the masses run from about 0.95 to 3.0 or more, so one mass stands for them only roughly.", "Holes, at R: the conductivity mass is 0.93, and α uses ⟨√m⟩² = 0.95, over 3 bands. Summed over the polar modes, α is 0.14, and with a mean phonon of 48 meV the length √(ħ/2mω) is 9.1 Å. The polaron is bound by 6.5 meV, and its mass is 0.96. By direction and band, the masses run from about 0.61 to 2.9 or more, so one mass stands for them only roughly."]}, "run_times": {"this_property": ["r²SCAN DFPT Γ-point phonons, permittivity and Born charges with their ground state (8 atoms, 5×5×5 k-mesh, 6×6×6 k-mesh for the field's response in a reduced basis): 7.3 min on 16 vCPUs (Intel Xeon).", "r²SCAN single point with band energies, 3 runs (8 atoms, 54 k-points): from 4 s (bands at 9 k-points) to 10 s (bands at 56 k-points) on 4 vCPUs (AMD EPYC), summing to 23 s.", "Together these used 2.0 vCPU-hours."]}}